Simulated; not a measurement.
{"material": "amorphous W₆₂Si₃₈", "nominal_atomic_percent": {"Si": 38.0, "W": 62.0}, "how_its_cells_were_made": "The learned potential PET-MAD-S 1.6 cooled 6 melts of about 100 atoms (starting temperature 2800 to 3200 K) at 31 to 35 K/ps, with its pressure corrected to DFT's, to 45% of their starting temperature, and then to 300 K in a few ps. VASP, in r²SCAN at one k-point, without spin, then relaxed each glass's atoms and volume at 0 K. So fast a quench leaves more disorder than a real glass has, and the composition may really crystallise or unmix.", "cell": "Number 5 of 5. One cell's values scatter about the glass's.", "atoms_in_the_cell": {"Si": 38, "W": 62}, "structure": {"method": "A learned potential's quench, relaxed in r²SCAN by VASP.", "cubic_cell_side_angstrom": 11.453, "positions_angstrom": {"Si": [[6.14, 10.61, 0.48], [6.73, 3.08, 2.31], [0.72, 3.99, 5.42], [2.55, 6.79, 5.29], [8.38, 9.74, 5.3], [3.17, 4.19, 4.09], [3.21, 2.22, 6.6], [1.74, 9.64, 9.67], [8.42, 7.2, 4.21], [2.81, 2.33, 2.18], [8.51, 5.27, 0.26], [11.01, 7.17, 11.02], [5.26, 3.4, 11.01], [1.05, 2.52, 0.5], [7.77, 1.52, 8.58], [2.06, 10.07, 6.96], [7.41, 4.95, 5.0], [5.28, 6.85, 2.69], [9.84, 4.25, 4.75], [4.74, 7.14, 7.18], [9.6, 5.61, 7.49], [5.72, 3.56, 6.09], [5.04, 10.82, 2.93], [1.62, 8.68, 3.66], [0.75, 5.32, 0.49], [3.12, 1.61, 10.85], [8.5, 0.73, 6.35], [7.8, 8.98, 10.94], [2.11, 4.96, 9.05], [10.0, 5.32, 2.34], [5.09, 10.21, 9.13], [1.88, 9.16, 0.98], [9.92, 1.88, 9.96], [6.84, 5.54, 9.95], [8.9, 10.0, 1.89], [4.53, 8.25, 10.38], [4.15, 6.32, 0.57], [9.17, 9.51, 8.84]], "W": [[10.55, 1.88, 5.33], [11.44, 10.19, 2.17], [11.2, 11.21, 9.29], [1.15, 0.05, 0.02], [9.06, 7.88, 6.75], [11.18, 5.22, 9.6], [3.05, 0.26, 8.57], [3.53, 0.03, 5.37], [0.21, 1.43, 2.57], [4.81, 2.01, 3.8], [8.89, 6.99, 9.68], [2.16, 7.22, 10.82], [6.59, 8.06, 8.82], [9.03, 7.58, 1.34], [3.67, 3.0, 8.89], [4.48, 5.85, 9.47], [0.59, 8.33, 6.05], [6.19, 3.49, 8.71], [3.7, 10.66, 11.22], [0.94, 4.13, 2.63], [8.75, 4.07, 9.37], [7.62, 2.52, 11.36], [10.29, 9.51, 11.21], [2.63, 11.14, 2.62], [7.38, 5.58, 2.6], [6.89, 5.78, 7.36], [6.44, 11.09, 4.95], [2.68, 6.43, 2.72], [0.97, 2.4, 9.5], [0.26, 7.33, 1.94], [10.33, 3.51, 0.39], [6.5, 8.17, 5.72], [4.95, 5.8, 4.9], [9.47, 0.04, 3.85], [3.52, 4.92, 6.92], [4.6, 9.64, 6.83], [8.32, 3.32, 6.76], [5.65, 0.98, 9.95], [0.81, 5.81, 7.06], [8.22, 11.37, 10.45], [2.93, 4.13, 0.08], [9.81, 0.72, 0.87], [11.32, 8.19, 8.68], [10.31, 8.77, 4.06], [7.3, 0.54, 2.22], [1.92, 2.06, 4.49], [6.47, 7.14, 0.28], [9.2, 2.83, 2.65], [0.11, 6.26, 4.39], [10.91, 3.41, 7.61], [5.51, 1.19, 7.0], [0.95, 0.99, 7.05], [7.21, 10.51, 7.7], [7.42, 2.11, 4.58], [10.44, 10.46, 6.75], [6.83, 8.89, 2.91], [0.74, 10.9, 4.77], [2.51, 7.61, 8.07], [4.37, 8.78, 1.43], [4.65, 4.34, 2.09], [4.95, 1.42, 1.18], [4.12, 8.71, 4.31]]}}, "density": {"method": "The volume that VASP's r²SCAN gave after the learned potential's quench.", "known_error": "Against 31 measured amorphous metals it was 3% high on average, and its root-mean-square error in a change was 9%.", "g_per_cm3": 13.8}, "resistivity": {"method": "Calculated by the Kubo–Greenwood formula, in r²SCAN without spin, by our plane-wave PAW DFT code, at 500 eV on a shifted 3×3×3 mesh. The formula's delta function is broadened to a half-width of 0.1 eV at 1/e of its height. The conductivity is averaged over the axes. The structure is VASP's relaxed one, with no thermal motion, so the temperature enters only by the Fermi function. Spin–orbit coupling, localisation beyond the cell, and a real sample's impurities, voids and surfaces are left out.", "known_error": "It narrowly missed our bar on 93 measured amorphous metals with under 40% of Mn, Fe and Co. It was about 10% low on average, and the root-mean-square error of the logarithm was 26% (32% among films), against 53% for one constant. By a split made afterwards, the 71 that are based on transition metals give 21% against 28%, with 83% of clearly different pairs in the right order, where our bar is 85%. All ten that measure over 300 µΩ cm came out at 0.4 to 0.7 of that. Only one of the 93 held nitrogen, and none was a boride or phosphide of an early transition metal.", "cautions": ["Some of these results are doubtful; see the notes after them."], "at_300_k_microohm_cm": 217.0, "at_other_broadenings_microohm_cm": {"0.05 eV": 260.0, "0.2 eV": 188.0, "0.4 eV": 170.0}, "notes_on_the_results": {"cautions": ["In this cell, the program found no broadening at which the conductivity is level at 300 K.", "Halving or doubling the broadening changes it by over a fifth, so it isn't converged.", "The ten checked alloys that were calculated at over 200 µΩ cm came out at 0.5 to 1.4 of their measured values, and mostly too low."]}}, "density_of_states": {"method": "Our sums over the same levels, in r²SCAN without spin, by our plane-wave PAW DFT code, each broadened by exp(−x²/s²) with s = 0.15 eV, and counting both spins.", "known_error": "It wasn't checked against measurements. A measured Sommerfeld coefficient is larger than the bare one, by the electrons' coupling to vibrations and spins.", "at_the_fermi_level_per_ev_and_atom": 0.49}, "run_times": ["r²SCAN ground state and Kubo–Greenwood sums in our DFT code (100 atoms): 170 s on 16 vCPUs (AMD EPYC)."]}